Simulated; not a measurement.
{"formula": "As2Se3", "space_group": "P-1", "property": "point defect", "of": {"defect": "Yb on As's site", "site_is_one_of": [["As", "2i", 0.0573, 0.1292, 0.1643], ["As", "2i", 0.1786, 0.8173, 0.3373], ["As", "2i", 0.3925, 0.6878, 0.6667], ["As", "2i", 0.3942, 0.3701, 0.8275]]}, "method": {"name": "r²SCAN+rVV10 supercell at one k-point, searched from several starting structures in PBEsol, corrected for its size, and set against HSE06's band edges", "program": "VASP 6.6.1, with our DFT code for the band edges and the permittivity, and pydefect 0.10.1 for the correction", "known_error": "Levels of a 4f shell weren't checked against measurement, but in r²SCAN Eu's lay 1.1 and 2.9 eV nearer the valence band, in two crystals, than an empirical model of spectra puts them; formation energies were 0.5 eV off for Schottky and Frenkel pairs, nearly all in halides, and a like calculation of neutral oxygen vacancies was 0.8 eV off."}, "notes": ["Charges from +3 to −1 were calculated, in a supercell of 60 atoms whose images lie 11.0 Å apart. There, at one mean-value k-point, away from Γ, VASP relaxed 22 defect structures with PBEsol, and then, with r²SCAN+rVV10, the best at each charge that the defect held. A relaxation stops, often at its first step in the second functional, once it is predicted to gain under 4 meV more in the first or 8 meV in the second, and that gain is counted. One that runs out of steps may have up to 50 meV left. The size correction (after Kumagai and Oba) uses a static permittivity of 7.2 to 10.2 by axis. Of the four sites that As has, only three were calculated.", "Each charge's spin was chosen at a k-point that splits degenerate levels, and in PBEsol unless another came close there, so a higher one may be the true one. Only the nearest neighbours are listed, so longer bonds may be left out.", "The remaining notes are on the crystal's structure and ground state.", "The gap in r²SCAN+rVV10 is typically 20 to 30% too narrow, by our tests."], "caution": "Some of these results are doubtful; see the notes after them.", "values": {"stable_charges": null, "transition_levels": null, "formation_energy_with_fermi_level_at_valence_band_top_eV": null, "formation_energy_with_fermi_level_in_mid_gap_eV": null}, "structure": {"cell": {"a": 6.063, "b": 9.103, "c": 10.547, "alpha": 102.12, "beta": 102.63, "gamma": 89.73}, "sites": [["As", "2i", 0.0573, 0.1292, 0.1643], ["As", "2i", 0.1786, 0.8173, 0.3373], ["As", "2i", 0.3925, 0.6878, 0.6667], ["As", "2i", 0.3942, 0.3701, 0.8275], ["Se", "2i", 0.0545, 0.2848, 0.8804], ["Se", "2i", 0.0854, 0.0779, 0.3829], ["Se", "2i", 0.2316, 0.3792, 0.2438], ["Se", "2i", 0.2604, 0.4275, 0.6104], ["Se", "2i", 0.3219, 0.7824, 0.8853], ["Se", "2i", 0.4955, 0.881, 0.2551]], "relaxed_in": "r²SCAN+rVV10", "starting_structure": "a guess, made by putting other elements into another crystal's structure, and relaxing or resizing it with learned potentials"}, "ground_state": {"method": "r²SCAN+rVV10", "program": "our DFT code", "energy_above_hull_meV_per_atom": 21, "magnetic_order": "none"}, "notes_on_the_results": {"notes": ["The band edges are HSE06's, by our DFT code, 1.9 eV apart. Aligned by the mean electrostatic potential, HSE06's valence-band top lies 0.22 eV below r²SCAN+rVV10's, and its conduction-band bottom 0.27 eV above r²SCAN+rVV10's, whose gap is 1.41 eV with the supercell's settings. Unless it is said below, a deep level stays put while those edges move, so its depth changes by that edge's shift.", "The defect's levels aren't settled, since at a charge of +3, +1, 0 and −1 a run didn't finish or didn't settle.", "The study goes on without counting those runs of the defect, so none of the numbers below is settled. That leaves no calculated state at a charge of −1, though one there may be stable. It may lie far lower, so any formation energy below may be far too high, and any charge beyond those that were calculated is a guess. As the Fermi level rises through the gap, the defect's charge goes from +1 to 0. (+1/0) lies 0.06 eV above the valence-band top and 1.84 eV below the conduction-band bottom.", "At a charge of 0, with one unpaired electron and 59% of the atoms' spin on one Yb, it has 5 Se at 2.80 to 3.21 Å and 1 As at 3.29 Å, where As had 3 Se at 2.41 Å, and lies 0.8 Å off the site. At a charge of +1, with two unpaired electrons and 46% of the atoms' spin on one Yb and one Se, it has 6 Se at 2.79 to 3.38 Å and 1 As at 3.23 Å, where As had 3 Se at 2.41 Å, and lies 0.9 Å off the site.", "Formation energy, not settled: 1.68 eV with the Fermi level in mid-gap (1.62 eV at the valence-band top and 1.68 eV at the conduction-band bottom), under the conditions of growth that favour the defect most, with chemical potentials, counted from the elements at 0 K, of −4.83 eV for Yb and −0.27 eV for As, in equilibrium with solid AsSe₂ from Alexandria and solid Yb₃Se₄ (structure by analogy).", "At a charge of +3, +1, 0 and −1 at least one starting structure didn't settle, or rearranged the whole cell, and is left out. It didn't settle on every site, so a lower one may have been missed. Where Yb has a partly filled d or f shell, its levels are less sure, since r²SCAN misplaces such a shell. Spin–orbit coupling is left out, though it is strong in the f shell of Yb.", "The remaining notes are on the crystal's structure and ground state.", "The crystal lies 21 meV per atom above another structure of this formula, a measured one (COD 9011471) in space group P2_1/c."]}, "run_times": {"this_property": ["Our DFT code, r²SCAN single point (20 atoms, 24 k-points): 25 s on 4 vCPUs (AMD EPYC).", "Our DFT code, r²SCAN single point (20 atoms, 72 k-points): 20 s on 16 vCPUs (AMD EPYC).", "Our DFT code, r²SCAN single point with band energies, 3 runs (20 atoms, 24 k-points): from 15 s (bands at 15 k-points) to 26 s (bands at 84 k-points) on 16 vCPUs (AMD EPYC), summing to 61 s.", "Our DFT code, HSE06 single point with band energies (20 atoms, 30 k-points, bands at 4 k-points): 6.8 min on 32 vCPUs (Intel Xeon).", "Our DFT code, r²SCAN single point with band energies (20 atoms, 45 k-points, bands at 4 k-points): 17 s on 16 vCPUs (Intel Xeon).", "Our DFT code, r²SCAN DFPT Γ-point phonons, permittivity and Born charges with their ground state (20 atoms, 36 k-points, further k-points of its own for the field's response): 4.5 min on 16 vCPUs (Intel Xeon).", "pydefect, finite-size charge corrections, 13 runs: 2 to 4 s each on 4 vCPUs, summing to 40 s.", "Its runs, timed or not, include those on the perfect crystal, and any on an element, but not those behind its hull of competing phases."]}}